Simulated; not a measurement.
{"formula": "K2PmDyS4", "space_group": "P2/m", "property": "refractive index and optical absorption", "method": {"name": "r²SCAN+rVV10 by independent particles, moved to HSE06's gap, without excitons, local fields, phonons or spin–orbit coupling", "program": "our DFT code", "known_error": "We have no test with 4f electrons held in the core, and in our tests on 54 other crystals with direct gaps over 1.2 eV, it missed the refractive index measured below the gap by 3% on average."}, "notes": ["The 4f electrons of Pm and Dy are held in the core, so every transition from or to them is missing, and the real crystal can absorb light below these onsets.", "The onsets share the error of HSE06's gap. In our tests on six semiconductors with 4f electrons in the core, HSE06's gap was narrower than the measured one, mostly an edge of absorption, by 0.35 eV on average and by up to 0.6.", "The remaining notes are on the crystal's structure and ground state.", "Pm and Dy are calculated as trivalent, with their 4f electrons held in the core, so those moments and levels are left out. Their PAW files are pslibrary's, regenerated with an added f projector that was set by agreement with VASP.", "The gap in r²SCAN+rVV10 is usually too narrow, but the 4f levels that are left out, above all Pr's and Tb's, can really lie inside a wide gap, and make the real one narrower still."], "values": {"refractive_index_at_long_wavelengths": 2.17, "electronic_permittivity": 4.71, "refractive_index_at_589_nm": 2.28, "refractive_index_at_589_nm_by_polarisation": {"perpendicular to the ab plane": 2.18, "along b": 2.32, "along a": 2.32}, "birefringence_at_long_wavelengths": 0.113, "birefringence_at_589_nm": 0.143, "abbe_number": 14, "onset_of_direct_absorption_at_1_per_μm_eV": 3.69, "onset_above_band_gap_eV": 0.55, "onset_of_direct_absorption_at_10_per_μm_eV": 3.84, "direct_absorption_at_589_nm_per_μm": 0, "efficiency_of_an_ideal_solar_cell_0.5_μm_thick_by_direct_absorption_percent": 0.7}, "structure": {"cell": {"a": 7.065, "b": 4.077, "c": 7.647, "beta": 107.93}, "sites": [["K", "1a", 0, 0, 0], ["K", "1e", 0.5, 0.5, 0], ["Pm", "1f", 0, 0.5, 0.5], ["Dy", "1g", 0.5, 0, 0.5], ["S", "2m", 0.2426, 0, 0.7083], ["S", "2n", 0.2711, 0.5, 0.2947]], "relaxed_in": "r²SCAN+rVV10", "starting_structure": "a calculated one from the Alexandria database"}, "ground_state": {"method": "r²SCAN+rVV10", "program": "our DFT code", "energy_above_hull_meV_per_atom": 4, "magnetic_order_without_4f_moments": "none"}, "notes_on_the_results": {"notes": ["Every transition is moved up by 0.59 eV, which makes the least direct gap 3.15 eV, as in HSE06. That is also its band gap, to within 0.02 eV.", "The transition across r²SCAN+rVV10's least direct gap, at Γ, is weak: its Kane energy 2|p|²/m is 0.03 eV, as a mean over polarisations. That is summed over the 2 transitions within about 0.03 eV of the lowest. The first transition at that point whose mean Kane energy is 1 eV or more lies 0.64 eV higher.", "Direct absorption that is under 1 per μm, but can still matter in a thick piece, begins at the least direct gap of 3.15 eV.", "Some polarisation reaches 1 per μm at 3.66 eV, and at 3.75 eV all of them do, a spread of 0.10 eV. The first polarisation lies along b and the last nearly perpendicular to the ab plane, 90° apart.", "Up to 10 eV, the mean ε₂, smoothed by 0.1 eV, has peaks of 6.7 at 4.5 eV, 7.8 at 7.3 eV and 7.4 at 8.2 eV.", "Sunlight (AM1.5G) offers 1.2 mA/cm² above the band gap of 3.14 eV, of which a film 500 nm thick on a mirror, with no reflection at its front, absorbs 0.3. With only the radiative loss of a perfect absorber with that gap, a film's efficiency would be 0.7%."]}, "run_times": {"this_property": ["Our DFT code, HSE06 single point with band energies (8 atoms, 50 k-points, bands at 5 k-points): 1.8 min on 16 vCPUs (Intel Xeon).", "Our DFT code, r²SCAN+rVV10 single point with independent-particle optics (8 atoms, 80 k-points, 81 bands, k·p interpolation between the k-points): 59 s on 4 vCPUs (Intel Xeon).", "Our DFT code, r²SCAN+rVV10 single point with independent-particle optics (8 atoms, 80 k-points, 1 k-point for the optics, 27 empty bands): 30 s on 4 vCPUs (Intel Xeon).", "Together these used 35 vCPU-minutes."]}}